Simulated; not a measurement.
{"formula": "PtSbSe", "space_group": "Pmn2_1", "property": "band gap", "method": {"name": "HSE06, without phonons or spin–orbit coupling", "program": "dft", "known_error": "In our tests HSE06 closed several narrow gaps, of up to 0.3 eV, and an optical one of 0.75 eV. A zero can also be false where the real crystal has a lower symmetry."}, "notes": ["The calculation keeps the crystal's symmetry, so it could miss a gap that needs orbitals or charges to order, or atoms to pair."], "caution": "The crystal's structure or ground state is in some doubt; see the notes after the results.", "structure": {"cell": {"a": 4.078, "b": 5.247, "c": 6.343}, "sites": [["Pt", "2a", 0, 0.2462, 0], ["Sb", "2a", 0, 0.0393, 0.378], ["Se", "2a", 0, 0.4552, 0.6271]], "relaxed_in": "r²SCAN", "starting_structure": "a calculated one from the Alexandria database"}, "values": {"band_gap_eV": 0.0, "band_gap_with_spin_orbit_eV": null}, "ground_state": {"method": "r²SCAN", "program": "dft", "energy_above_hull_meV_per_atom": 42, "band_gap_eV": 0.0, "band_gap_with_spin_orbit_eV": 0.0, "magnetic_order": "none"}, "notes_on_the_results": {"notes": ["HSE06 with spin–orbit coupling wasn't run, since so plain a metal would have no gap with it either.", "The remaining notes are on the crystal's structure and ground state.", "Another structure of this formula, one from the Materials Project in space group P2_13, lies 20 meV per atom below the crystal."]}, "run_times": {"this_property": ["HSE06 single point with band energies (6 atoms, 175 k-points, bands at 12 k-points): 27 s on 16 vCPUs (AMD EPYC).", "HSE06 single point (6 atoms, 175 k-points): 20 s on 16 vCPUs (AMD EPYC).", "Together these used 13 vCPU-minutes."]}}